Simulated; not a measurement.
{"formula": "KFeF4", "space_group": "Pnma", "property": "magnetic ground state among collinear orders", "method": {"name": "r²SCAN+U (U = 2.5 eV on Fe)", "program": "dft", "known_error": "On oxides and halides with a U in our tests, it told rightly whether a magnet has a net moment or is an antiferromagnet in 158 of 184, missed measured ordered moments by 0.3 μB on average, and gave an order to 10 of 11 that really have none. Its competing phases and elements may have used any of our builds. Put on one zero, their energies agreed within 0.13 meV per atom in nine of ten, but about one magnetic run in fifty ended in another state."}, "notes": ["The moments are spins alone, and a site's is that within a sphere whose radius is about 0.4 of its atom's shortest bond.", "A label such as F4 counts that element's sites, in the structure's order.", "A measured crystal that otherwise matches it is reported with a distortion to a lower symmetry, which the calculated one lacks.", "In our tests on five chlorides and bromides, the gap in r²SCAN with a U was up to 1.5 eV too narrow. We have tested no fluoride, whose gap may be several eV too narrow."], "caution": "Some of these results are doubtful; see the notes after them.", "structure": {"cell": {"a": 12.212, "b": 7.606, "c": 7.793}, "sites": [["K", "4c", 0.0138, 0.25, 0.1241], ["K", "4c", 0.0276, 0.25, 0.6253], ["Fe", "8d", 0.248, 0.5008, 0.3745], ["F", "4c", 0.2828, 0.25, 0.3379], ["F", "4c", 0.2887, 0.25, 0.9113], ["F", "8d", 0.0967, 0.0468, 0.3656], ["F", "8d", 0.1011, 0.0496, 0.8841], ["F", "8d", 0.2463, 0.0408, 0.6245]], "relaxed_in": "r²SCAN+U (U = 2.5 eV on Fe)", "starting_structure": "a measured one from the Crystallography Open Database"}, "values": {"magnetic_order": "antiferromagnetic", "kind_of_order_is_decided_in_this_method": true, "net_moment_μB_per_formula_unit": 0.0, "site_moments_μB": {"Fe": [4.03, -4.03], "F4": [0.11, -0.11], "F3": [0.11, -0.11]}, "list_of_orders": [{"order": "the ground state's order (spins opposed in all of the Fe–Fe pairs at 3.78 Å, all at 3.81 Å, all at 3.89 Å and all at 6.36 Å)", "energy_meV_per_magnetic_atom": -84}, {"order": "spins opposed in all of the Fe–Fe pairs at 3.78 Å, all at 3.81 Å, all at 3.89 Å and none at 6.36 Å", "energy_meV_per_magnetic_atom": -84}, {"order": "spins opposed in half of the Fe–Fe pairs at 3.78 Å, half at 3.81 Å, all at 3.89 Å and half at 6.36 Å", "energy_meV_per_magnetic_atom": -66}, {"order": "spins opposed in 3/4 of the Fe–Fe pairs at 3.78 Å, 3/4 at 3.81 Å, 3/4 at 3.89 Å and 3/4 at 6.36 Å", "energy_meV_per_magnetic_atom": -63}, {"order": "parallel spins", "energy_meV_per_magnetic_atom": 0}]}, "measured": ["The measured magnetic order is antiferromagnetic, by neutron diffraction, on a single crystal, at low temperature, for the crystal whose published structure has space group Pmn2_1 (Heger and Geller, Physica Status Solidi (b), 1972).", "A real order can be non-collinear, or repeat over a longer distance than any of the few arrangements that are calculated."], "ground_state": {"method": "r²SCAN+U", "program": "dft", "energy_above_hull_meV_per_atom": 0}, "notes_on_the_results": {"notes": ["By their coarse meshes of k-points, the list's energies can be several meV off.", "The crystal's relaxation began in space group Pmn2_1 with 48 atoms in the primitive cell, and ended within 0.03 Å of the higher symmetry of space group Pnma.", "Spins are opposed in all of the Fe–Fe pairs at 3.79 Å and in all at 3.82 Å. The spins form (011) layers 1.4 Å apart, two up and two down. The pairs that F bridges at over 140° are Fe–F–Fe at 3.79 to 3.90 Å (149 to 162°), all opposed.", "This is the lowest state found from 36 collinear starts. The list's distances and energies, per Fe, are from rougher runs with fewer k-points, on the structure relaxed from parallel spins. With the two compared states relaxed and with the full k-points, this state lies 87 meV per Fe below parallel spins. The list leaves out further states, from −63 up."]}}